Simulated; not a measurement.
{"formula": "CdIn2Te4", "space_group": "I-4", "property": "second-order optical susceptibility", "method": {"name": "r²SCAN perturbation theory to third order, for the electrons at low frequency with the ions held, on the structure from r²SCAN+rVV10", "program": "The DFT code, with our own scripts for the figures over directions", "known_error": "In our tests on CdTe, ZnGeP₂, GaAs and ZnO, whose gaps in r²SCAN are under 1.5 eV, the largest entries were 1.2, 1.2, 1.35 and 3.2 times those measured with infrared light (ZnO's by Zu et al., arXiv:2304.14532), and a smaller entry was far rougher."}, "notes": ["The response has local fields but no excitons, and keeps r²SCAN's own gap, which is about 1.4 eV on its k-mesh, though a mesh can miss the band edges.", "d is half of χ⁽²⁾, in Voigt's notation with x, y and z along a, b and c. Symmetry, and Kleinman's at low frequency, gives the entries that aren't listed, and all change sign in the inverted crystal.", "A powder's d is Kurtz and Perry's root mean square over orientations, which ignores phase matching. The largest d is a size, without its sign.", "Miller's ratio is the powder's d over the cube of the mean linear susceptibility.", "The values leave out spin–orbit coupling.", "The remaining notes are on the crystal's structure and ground state.", "The gap in r²SCAN+rVV10 is typically 20 to 30% too narrow, by our tests.", "With spin–orbit coupling a gap in r²SCAN+rVV10 is usually too narrow, so it needn't be nearer the real one than the gap without."], "values": {"powder_d_pm_per_V": 80.4, "largest_d_with_pump_and_harmonic_polarised_alike_pm_per_V": 110, "light_polarised_for_that_d": "at θ = 55° from z and φ = −40° from x", "d_pm_per_V": {"d14": 93.7, "d31": -16.1}, "refractive_indices_for_light_polarised": {"across c": 2.906, "along c": 2.91}, "miller_ratio_pm_per_V": 0.194}, "structure": {"cell": {"a": 6.292, "c": 12.475}, "sites": [["Cd", "2a", 0, 0, 0], ["In", "2b", 0, 0, 0.5], ["In", "2c", 0, 0.5, 0.25], ["Te", "8g", 0.2236, 0.2721, 0.6376]], "relaxed_in": "r²SCAN+rVV10", "starting_structure": "a measured one from the Crystallography Open Database"}, "ground_state": {"method": "r²SCAN+rVV10", "program": "dft", "energy_above_hull_meV_per_atom": 0, "magnetic_order": "none"}, "run_times": {"this_property": ["r²SCAN DFPT Raman tensors and χ⁽²⁾ with their ground state (7 atoms, 4×4×4 k-mesh, 8×8×8 k-mesh for the density and further k-points of its own for the field's response): 11 min on 16 vCPUs (AMD EPYC)."]}}